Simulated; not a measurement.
{"formula": "YCoNi2Ga4", "space_group": "R-3m", "property": "magnetic ground state among collinear orders", "method": {"name": "r²SCAN", "program": "dft", "known_error": "On metals of V to Ni other than oxides and halides in our tests, it told rightly whether a magnet has a net moment or is an antiferromagnet in 82 of 96, made strong magnets' net moments 14% too large on average, and gave moments to 13 of 22 that have no magnetic order. Its competing phases and elements may have used any of our builds. Put on one zero, their energies agreed within 0.13 meV per atom in nine of ten, but about one magnetic run in fifty ended in another state."}, "notes": ["The moments are spins alone, and a site's is that within a sphere whose radius is about 0.4 of its atom's shortest bond.", "r²SCAN puts the magnetic metals Cr, Fe and Co too low in energy beside many of their compounds, so one that has been made can seem unstable, most of all where that element is among its competing phases.", "Plain r²SCAN's moments in the antiferromagnetic metals that we tested were about right where the measured ones are large, but 1 to 2 μB too high where those are about 2 μB or less. Plain r²SCAN also gives moments, small or large, to many metals that have no magnetic order."], "caution": "Some of these results are doubtful; see the notes after them.", "values": {"magnetic_order": "antiferromagnetic", "kind_of_order_is_decided_in_this_method": true, "net_moment_μB_per_formula_unit": 0.0, "site_moments_μB": {"Co": [1.25, -1.25], "Ni": [0.04, -0.04]}, "list_of_orders": [{"order": "the ground state's order (spins opposed in 2/3 of the Co–Co pairs at 4.03 Å, 2/3 at 6.99 Å and 1/3 at 8.85 Å)", "energy_meV_per_magnetic_atom": -14.0}, {"order": "spins opposed in 2/3 of the Co–Co pairs at 4.03 Å, 2/3 at 6.99 Å and 2/3 at 8.85 Å", "energy_meV_per_magnetic_atom": -13.3}, {"order": "parallel spins", "energy_meV_per_magnetic_atom": 0}, {"order": "spins opposed in none of the Co–Co pairs at 4.03 Å, none at 6.99 Å and all at 8.85 Å", "energy_meV_per_magnetic_atom": 1.5}]}, "structure": {"cell": {"a": 4.034, "c": 25.63}, "sites": [["Y", "3a", 0, 0, 0], ["Co", "3b", 0, 0, 0.5], ["Ni", "6c", 0, 0, 0.2319], ["Ga", "6c", 0, 0, 0.1323], ["Ga", "6c", 0, 0, 0.4045]], "relaxed_in": "r²SCAN", "starting_structure": "a calculated one from the Alexandria database"}, "ground_state": {"method": "r²SCAN", "program": "dft", "energy_above_hull_meV_per_atom": 59}, "notes_on_the_results": {"notes": ["By their coarse meshes of k-points, the list's energies can be several meV off.", "Spins are opposed in 2/3 of the Co–Co pairs at 4.03 Å. The spins form alternating (101) layers, 3.5 Å apart.", "This is the lowest state found from six collinear starts. The list's distances and energies, per Co, are from rougher runs with fewer k-points, on the structure relaxed from parallel spins. With the two compared states relaxed and with the full k-points, this state lies 10.7 meV per Co below parallel spins. The list leaves out further states, from +21 up.", "In its magnetic order, a distortion strains the crystal by up to 0.2%, which is averaged out in the structure that is given."]}}